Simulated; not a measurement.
{"formula": "As2TeSe2", "space_group": "C2/m", "property": "point defect", "of": {"defect": "F on Te's site"}, "method": {"name": "DD-RSH-CAM supercell at one k-point, with the atoms held where r²SCAN+rVV10 left them after a search in PBEsol, and corrected for its size, with r²SCAN+rVV10's changes of energy in a larger supercell of 100 atoms at four k-points", "program": "VASP 6.6.1, with our DFT code for the band gap and the permittivities, our DFT code for the step to the valence-band top, and pydefect 0.10.1 for the correction", "known_error": "Seventeen donors' levels were 0.19 eV from measured ones on average, but the six deeper than 0.1 eV were 0.4 off and the worst 1.7; those tests had no larger supercell. Any check of this hybrid's levels against measurement, here or in the notes, used r²SCAN's step from the supercell's highest filled level to the valence-band top. None was repeated with the hybrid's own step, which is used here. That step is calculated in our DFT code, and is taken to be the same in VASP. The hybrid's difference from r²SCAN was taken in the first supercell, in which the perfect crystal differs by 0.20 Å (root mean square) from the crystal's own cell. It is assumed to hold for the unmoved crystal too, which wasn't tested, so the levels' places in the gap are less sure."}, "notes": ["Charges from +1 to −1 were calculated, in a supercell of 50 atoms whose images lie 9.5 Å apart. There, at one mean-value k-point, away from Γ, VASP relaxed eleven defect structures with PBEsol, and then, with r²SCAN+rVV10, the best at each charge that the defect held. A relaxation stops, often at its first step in the second functional, once it is predicted to gain under 4 meV more in the first or 8 meV in the second, and that gain is counted. One that runs out of steps may have up to 50 meV left. The size correction (after Kumagai and Oba) uses a static permittivity of 16 to 173 by axis.", "Only the nearest neighbours are listed, so longer bonds may be left out.", "The remaining notes are on the crystal's structure and ground state.", "Without spin–orbit coupling, a narrow gap in r²SCAN+rVV10 of a compound of Sb, Te, Hg or Tl can be too wide as well as too narrow."], "caution": "Some of these results are doubtful; see the notes after them.", "values": {"host_band_gap_eV": 0.91, "stable_charges": [1, -1], "transition_levels": [{"charges": "+1/-1", "above_valence_band_eV": 0.73, "below_conduction_band_eV": 0.18}]}, "structure": {"cell": {"a": 14.327, "b": 3.842, "c": 9.507, "beta": 94.86}, "sites": [["As", "4i", 0.1178, 0, 0.4333], ["As", "4i", 0.2952, 0, 0.8632], ["Te", "4i", 0.4738, 0, 0.7213], ["Se", "4i", 0.1373, 0, 0.9653], ["Se", "4i", 0.2662, 0, 0.3298]], "relaxed_in": "r²SCAN+rVV10", "starting_structure": "a calculated one, made by putting other elements into a structure from the Materials Project or the Crystallography Open Database and relaxing it with the learned potential PET-OMat"}, "ground_state": {"method": "r²SCAN+rVV10", "program": "our DFT code", "energy_above_hull_meV_per_atom": 2, "magnetic_order": "none"}, "notes_on_the_results": {"notes": ["VASP then ran DD-RSH-CAM on three of the defect's structures and on the perfect cell, with the atoms held. Those are the states that were stable in r²SCAN or might become so, and the hybrid hasn't tested any other charge. The valence-band top is the perfect cell's highest level, moved by DD-RSH-CAM's own step from its k-point to the true top, and the gap of 0.9 eV is DD-RSH-CAM's by our DFT code. These values leave out spin–orbit coupling, which narrows the ground state's gap by 0.06 eV. The step from the perfect cell's highest filled level to the valence-band top is 0.20 eV, by two DD-RSH-CAM runs in our DFT code on r²SCAN+rVV10's structures: the perfect supercell at its one k-point, and the crystal's own cell on a k-mesh. Having only one k-point shifts that level, usually downwards through the exact exchange, and counting the step from it cancels that error. DD-RSH-CAM's share of exact exchange falls from 100% at short range to 6% at long range, which is the inverse of the crystal's electronic permittivity, and is half way between at 0.4 Å.", "With r²SCAN+rVV10, VASP also relaxed the states that the first supercell counted, and that come within 1 eV of being stable, in a larger supercell, of 100 atoms whose images lie 14.3 Å apart, and corrected them likewise. That changed their energies by +0.11 eV at +1, −0.18 eV at 0 and +0.32 eV at −1. Those relaxations had one k-point, and the energies are from a last single point on a shifted 2×2×2 mesh, which is four k-points. In the first supercell the perfect crystal's atoms relaxed by 0.20 Å (root mean square) from the structure that gives its band edges, and in the larger by only 0.01 Å. So the first move is taken to be an artefact of that cell's one k-point, and those changes include undoing it. The search for the defect's site and structures, and for the charges that it holds, was made in the first cell, so a lower site or state may have been missed, and the bond lengths that are given here are rough. DD-RSH-CAM wasn't run in that cell, and its energies at those charges are given the same changes. A still larger cell might move a level by up to as much again, either way.", "The structure changes from the first supercell to the larger, by about 0.4 Å at a charge of +1, 1.1 Å at a charge of 0 and 0.3 Å at a charge of −1. That is partly because the crystal's own move is undone, but the change of energy may include a change of form, which the hybrid may not share, and the levels beside such a charge are less sure.", "As the Fermi level rises through the gap, the defect's charge goes from +1 to −1. (+1/−1) lies 0.73 eV above the valence-band top and 0.18 eV below the conduction-band bottom. It takes more than one electron at once (negative U), and there the charge 0 lies 0.17 eV higher by a hydrogen-like estimate.", "At a charge of +1, it has 2 As at 1.81 to 2.92 Å, where Te had 3 As at 2.69 to 2.99 Å (of which 1 As is now 3.17 Å away), and lies 1.2 Å off the site, and one As atom has moved 1.0 Å away from the defect's site. At a charge of −1, it has 2 As at 1.81 to 2.96 Å, where Te had 3 As at 2.69 to 2.99 Å (of which 1 As is now 3.30 Å away), and lies 0.6 Å off the site, and one As atom has moved 1.2 Å towards the defect's site.", "At a charge of +1, DD-RSH-CAM leaves a force of 0.8 eV/Å, net of any in the perfect cell, on an atom, so that state might gain up to some tenths of an eV by relaxing."]}, "run_times": {"this_property": ["Our DFT code, r²SCAN DFPT permittivity and Born charges with their ground state (10 atoms, 108 k-points, further k-points of its own for the field's response): 67 s on 16 vCPUs (AMD EPYC).", "Our DFT code, RPA@r²SCAN dielectric matrix at one q-point with its ground state (10 atoms, 3 k-points, 1,088 empty bands, 150 eV screening cutoff): 24 s on 16 vCPUs (AMD EPYC).", "Our DFT code, DD-RSH-CAM single point (10 atoms, 60 k-points): 3.0 min on 16 vCPUs (AMD EPYC).", "Our DFT code, DD-RSH-CAM's screened stand-in single point with band energies (10 atoms, 60 k-points, bands at 8 k-points): 3.7 min on 16 vCPUs (AMD EPYC).", "Our DFT code, r²SCAN single point, 2 runs (10 atoms): 8 s (40 k-points) and 13 s (144 k-points) on 4 vCPUs (AMD EPYC).", "Our DFT code, r²SCAN single point with band energies (10 atoms, 108 k-points, bands at 158 k-points): 12 s on 16 vCPUs (AMD EPYC).", "Our DFT code, r²SCAN single point with band energies, 4 runs (10 atoms): from 11 s (108 k-points, bands at 11 k-points) to 17 s (80 k-points, bands at 4 k-points) on 4 vCPUs (AMD EPYC), summing to 56 s.", "Our DFT code, HSE06 single point with band energies (10 atoms, 60 k-points, bands at 8 k-points): 3.5 min on 16 vCPUs (AMD EPYC).", "Our DFT code, r²SCAN DFPT Γ-point phonons, permittivity and Born charges with their ground state (10 atoms, 108 k-points, further k-points of its own for the field's response): 2.0 min on 16 vCPUs (AMD EPYC).", "Our DFT code, r²SCAN DFPT Γ-point phonons with their ground state (10 atoms, 432 k-points): 2.4 min on 16 vCPUs (AMD EPYC).", "pydefect, finite-size charge corrections, 14 runs: 2 to 4 s each on 4 vCPUs, summing to 44 s.", "Our DFT code, DD-RSH-CAM single point of the perfect supercell for the step to the valence-band top (50 atoms, 1 k-point): 20 s on 16 vCPUs (Intel Xeon).", "Our DFT code, DD-RSH-CAM single point with band edges for the step to the valence-band top (10 atoms, 84 k-points): 20 s on 16 vCPUs (Intel Xeon).", "Its runs, timed or not, include those on the perfect crystal, and the semilocal search for the defect's structures."]}}